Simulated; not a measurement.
{"formula": "Ti2IrPd", "space_group": "P4/mmm", "property": "Mössbauer parameters", "of": {"nucleus": "193Ir"}, "method": {"name": "r²SCAN", "program": "dft", "known_error": "These runs use the DFT code's usual PAW data, as the ground state did."}, "notes": ["The hyperfine field rests on the calculated magnetic order, leaves out its orbital and dipolar parts, which can be as large, and isn't given as a value. It has hardly been tested at this nucleus, and may be several times off.", "Spin–orbit coupling is left out, which can move the gradients at and beside Ir. In our tests it moved some heavy elements' by next to nothing, and Bi's in Bi₂Se₃ by over half.", "The gradients are those of the magnetic state, whose order, uneven filling of the orbitals or slight distortion can give a site a gradient or an asymmetry that the structure's symmetry forbids."], "caution": "The crystal's structure or ground state is in some doubt; see the notes after the results.", "structure": {"cell": {"a": 4.082, "c": 3.624}, "sites": [["Ti", "2e", 0, 0.5, 0.5], ["Ir", "1a", 0, 0, 0], ["Pd", "1c", 0.5, 0.5, 0]], "relaxed_in": "r²SCAN", "starting_structure": "a calculated one from the Alexandria database"}, "values": {"sites": {"Ir": {"isomer_shift_mm_per_s": 1.55, "quadrupole_splitting_mm_per_s": 0.72, "Vzz_1e21_V_per_m2": 4.68, "asymmetry": 0, "Vzz_axis": "along c", "contact_hyperfine_field_T": null}}}, "ground_state": {"method": "r²SCAN", "program": "dft", "energy_above_hull_meV_per_atom": 56, "magnetic_order": "antiferromagnetic"}, "notes_on_the_results": {"notes": ["The parameters are for atoms at rest. Velocities are for the γ ray of 73 keV. The splitting has the sign of eQVzz, for the ground level's tabulated quadrupole moment Q of +751 mb (Stone, IAEA, INDC(NDS)-0833, 2021).", "At Ir the calculation gives a contact hyperfine field of zero.", "By Löwdin's projections in the DFT code, Ir's d orbitals hold 8.05 electrons, and dxy + dx²−y² − (dxz + dyz)/2 − dz² is −0.03, with z along the axis of Vzz. These counts move charge from anions to cations, so they compare only between sites with like neighbours, and to about 0.03 electron. A positive imbalance makes Vzz more positive, but uneven p orbitals, which aren't counted, often outweigh it.", "The isomer shift is against Ir metal, from the density at the nucleus by a straight line that is fitted to the measured shifts of 7 sites. So few sites make the known error itself unsure, and five of them are complex ions, which we calculated in salts of our own choice.", "The remaining notes are on the crystal's structure and ground state.", "DFT often gives a metal weak moments that the real one lacks, so this one's may not be real."]}, "run_times": {"this_property": ["r²SCAN single point with electric field gradients (8 atoms, 3,136 k-points, spin-polarised): 76 s on 16 vCPUs (Intel Xeon).", "r²SCAN single point with electric field gradients on a coarser k-mesh as a check (8 atoms, 1,452 k-points, spin-polarised): 96 s on 4 vCPUs (Intel Xeon).", "r²SCAN single point (8 atoms, 1,728 k-points, spin-polarised): 35 s on 16 vCPUs (Intel Xeon).", "Together these used 36 vCPU-minutes."]}}